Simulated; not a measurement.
{"material": "amorphous Hf₆₀Si₂₉Al₁₁ oxynitride with 38% N", "family": "amorphous high-κ oxides", "design": {"base": "Hf", "second": "Al", "second_percent": 11, "third": "Si", "third_percent": 29, "fourth": null, "fourth_percent": 0, "nitrogen": 38}, "nominal_atomic_percent": {"Al": 4.18, "Hf": 22.78, "N": 23.58, "O": 38.47, "Si": 11.01}, "method": "One cell of this glass, which learned potentials quenched from the melt and DFT then relaxed. One cell's values scatter about the glass's. Springs kept the hot anions from pairing. So fast a quench leaves more disorder than a real glass has, and the composition may really crystallise or unmix. VASP then calculated the cells in r²SCAN+rVV10 at one k-point, without spin. A cell counts as relaxed if no force is over 0.15 eV/Å. A learned potential proposes how the ions follow a strain or a field, and directions in which it slides are pinned. That can leave one cell's modulus a fifth too high. The moduli are Voigt's averages, an upper bound. Neighbours are counted within 1.32 times the cation's usual distance to its three nearest anions, and their means are over the cations. The mean bond length averages each kind of bond's median. The formation energy is from the elements' crystals and molecules, whose runs had their own cutoff and k-meshes, with no correction. The electrons' responses are plain r²SCAN's. The spectrum is of independent electrons on a finer mesh, with the empty bands raised by HSE06's shift. Tauc's line is fitted where α is 30,000 to 200,000 per cm, and no gap is given where it ends well below the cells' lowest transitions. The index is at 633 nm, from ε∞ in a finite field, with that spectrum's dispersion.", "check_against_measurements": {"summary": "Against measurements on dense films and bulk glasses of oxides and oxynitrides, this method's mean error, and its root-mean-square error in a change, were: density 1% low and 5% (45 cases); Young's modulus 18% low and 21% (29 cases); index 1% high and 3% (34 cases); dielectric constant κ 3% low and 37% (76 cases); Tauc gap 13% low and 23% (31 cases, and 1 with no value). Over amorphous materials of all sorts, they were 1% high and 2% for 50 bond lengths, and 1% high and 13% for 53 coordination numbers. No formation energy or thermal conductivity was compared.", "properties": {"density": {"bar": "met", "least_change_taken_as_resolved": "12%"}, "Young's modulus": {"bar": "missed, with an error in a change of 21% (23% among films), against a bar of 11% and 64% for predicting no change", "least_change_taken_as_resolved": "26%"}, "refractive index": {"bar": "missed, with an error in a change of 4.1% among films, against a bar of 3.5% and 19% for predicting no change", "least_change_taken_as_resolved": "7%"}, "dielectric constant κ": {"bar": "missed, with an error in a change of 37% (45% among films), against a bar of 15% and 90% for predicting no change", "least_change_taken_as_resolved": "57%"}, "Tauc gap": {"bar": "missed, with an error in a change of 23%, against a bar of 9% and 39% for predicting no change", "least_change_taken_as_resolved": "26%"}, "mean bond length": {"bar": "missed, with an error in a change of 2.7% among films, against a bar of 2% and 22% for predicting no change", "least_change_taken_as_resolved": "4%"}, "mean coordination number": {"bar": "missed, with an error in a change of 13% (15% among films), against a bar of 10% and 69% for predicting no change", "least_change_taken_as_resolved": "17%"}}}, "atoms_in_the_cell": {"Al": 4, "Hf": 23, "N": 24, "O": 40, "Si": 12}, "density_g_per_cm3": 7.332, "mean_coordination": 5.359, "mean_bond_length_angstrom": 2.009, "formation_energy_ev_per_atom": -2.622, "failures": ["It gave no elastic constants. They came out unstable, which this method's noise can cause."], "structure_from_the_learned_potential": {"cubic_cell_side_angstrom": 10.787, "positions_angstrom": {"Al": [[7.654, 3.439, 9.634], [3.192, 2.903, 2.336], [9.698, 5.674, 4.512], [8.256, 2.605, 4.443]], "Hf": [[8.875, 8.244, 5.946], [8.042, 0.801, 10.774], [10.09, 2.349, 7.956], [0.48, 9.614, 1.227], [5.76, 9.684, 5.543], [4.804, 4.445, 8.0], [2.496, 6.763, 9.927], [6.383, 6.08, 0.003], [6.779, 9.657, 8.538], [0.942, 9.247, 8.056], [0.795, 5.111, 6.791], [8.589, 10.574, 2.956], [0.841, 4.903, 2.282], [6.955, 5.426, 3.645], [4.337, 0.595, 8.047], [10.404, 4.855, 10.134], [0.154, 1.948, 0.61], [9.222, 8.047, 9.506], [2.419, 9.897, 4.61], [0.269, 2.46, 4.441], [5.277, 10.674, 2.422], [3.277, 7.478, 6.536], [4.961, 2.055, 10.651]], "N": [[7.059, 7.488, 9.119], [4.891, 2.176, 2.098], [0.896, 3.109, 9.589], [4.062, 8.7, 5.084], [7.071, 0.726, 1.93], [2.357, 7.835, 8.276], [6.795, 5.242, 7.252], [10.224, 6.233, 2.841], [3.885, 2.528, 8.865], [9.257, 2.168, 9.879], [2.784, 5.426, 6.049], [3.065, 0.949, 6.447], [4.478, 6.829, 10.689], [6.077, 0.62, 9.401], [9.436, 1.816, 6.001], [0.999, 2.971, 6.587], [1.495, 0.43, 0.489], [7.751, 10.175, 6.829], [9.89, 8.385, 7.671], [8.303, 4.327, 5.127], [9.719, 0.333, 1.248], [2.631, 8.708, 0.456], [4.96, 5.363, 4.286], [6.912, 2.676, 0.352]], "O": [[3.066, 4.879, 9.126], [9.512, 1.91, 3.335], [2.972, 4.705, 2.583], [8.363, 4.994, 10.023], [1.267, 5.722, 0.473], [7.738, 2.956, 7.852], [1.402, 9.505, 3.004], [4.094, 0.482, 4.071], [1.374, 2.644, 2.55], [5.864, 4.413, 9.701], [10.363, 6.516, 5.899], [5.569, 5.296, 1.858], [4.135, 0.266, 0.554], [10.331, 3.883, 1.179], [3.67, 7.165, 2.478], [9.357, 9.961, 4.863], [7.644, 6.489, 1.82], [5.006, 9.476, 7.59], [7.228, 3.373, 3.098], [9.653, 4.375, 7.52], [0.568, 0.571, 7.696], [3.098, 3.094, 0.444], [4.67, 3.362, 6.23], [7.537, 0.978, 4.59], [0.364, 4.481, 4.414], [6.62, 9.62, 3.71], [4.797, 6.587, 7.671], [6.825, 7.891, 6.45], [5.283, 8.944, 1.455], [3.419, 2.937, 4.367], [0.614, 5.857, 8.686], [2.829, 10.467, 9.058], [8.3, 9.744, 9.945], [9.285, 8.714, 2.112], [1.56, 8.89, 6.081], [1.095, 0.745, 5.029], [5.448, 0.934, 6.129], [9.692, 6.849, 0.288], [0.203, 8.973, 10.021], [8.183, 6.833, 4.478]], "Si": [[3.861, 4.416, 5.193], [4.163, 1.68, 5.362], [1.475, 1.359, 6.57], [8.088, 4.27, 6.864], [4.258, 5.697, 2.75], [6.55, 2.409, 1.974], [9.196, 7.083, 1.854], [2.802, 10.338, 10.694], [6.446, 6.813, 7.643], [2.578, 3.361, 9.671], [4.056, 7.981, 1.085], [8.557, 0.402, 5.784]]}}, "structure_relaxed_by_dft": {"cubic_cell_side_angstrom": 10.777, "positions_angstrom": {"Al": [[7.652, 3.412, 9.612], [3.183, 2.9, 2.314], [9.709, 5.684, 4.541], [8.243, 2.605, 4.421]], "Hf": [[8.868, 8.263, 5.933], [8.04, 0.786, 10.76], [10.076, 2.352, 7.953], [0.48, 9.562, 1.222], [5.767, 9.708, 5.498], [4.753, 4.452, 7.972], [2.434, 6.756, 9.933], [6.371, 6.01, 0.005], [6.789, 9.633, 8.519], [0.956, 9.251, 8.05], [0.812, 5.165, 6.873], [8.574, 10.563, 2.956], [0.844, 4.895, 2.314], [6.971, 5.421, 3.647], [4.336, 0.57, 8.04], [10.35, 4.835, 10.191], [0.146, 1.928, 0.665], [9.223, 8.002, 9.486], [2.433, 9.91, 4.606], [0.253, 2.479, 4.459], [5.271, 10.667, 2.388], [3.333, 7.492, 6.536], [4.958, 2.108, 10.608]], "N": [[7.064, 7.466, 9.12], [4.877, 2.176, 2.077], [0.851, 3.122, 9.606], [4.072, 8.714, 5.045], [7.066, 0.733, 1.913], [2.308, 7.754, 8.225], [6.779, 5.229, 7.24], [10.212, 6.236, 2.868], [3.834, 2.517, 8.83], [9.241, 2.187, 9.88], [2.816, 5.414, 6.084], [3.069, 0.932, 6.427], [4.469, 6.775, 10.649], [6.069, 0.616, 9.386], [9.425, 1.838, 5.975], [1.015, 2.996, 6.606], [1.478, 0.412, 0.48], [7.729, 10.16, 6.784], [9.87, 8.425, 7.66], [8.308, 4.325, 5.111], [9.705, 0.305, 1.234], [2.648, 8.69, 0.437], [4.97, 5.356, 4.277], [6.92, 2.696, 0.354]], "O": [[3.002, 4.877, 9.097], [9.502, 1.91, 3.315], [2.976, 4.701, 2.588], [8.305, 4.996, 10.003], [1.25, 5.711, 0.516], [7.752, 2.946, 7.837], [1.424, 9.476, 2.992], [4.158, 0.487, 4.079], [1.375, 2.632, 2.558], [5.801, 4.338, 9.679], [10.377, 6.52, 5.932], [5.573, 5.259, 1.845], [4.132, 0.282, 0.528], [10.3, 3.875, 1.233], [3.707, 7.162, 2.458], [9.363, 9.979, 4.852], [7.628, 6.468, 1.843], [4.999, 9.444, 7.57], [7.205, 3.372, 3.095], [9.654, 4.38, 7.488], [0.568, 0.585, 7.681], [3.085, 3.104, 0.434], [4.69, 3.347, 6.204], [7.51, 0.985, 4.573], [0.372, 4.49, 4.425], [6.632, 9.606, 3.675], [4.802, 6.59, 7.685], [6.823, 7.895, 6.457], [5.302, 8.937, 1.407], [3.418, 2.931, 4.359], [0.527, 5.906, 8.77], [2.801, 10.426, 9.031], [8.324, 9.741, 9.886], [9.257, 8.706, 2.108], [1.592, 8.946, 6.094], [1.116, 0.781, 5.012], [5.454, 0.942, 6.164], [9.664, 6.816, 0.317], [0.232, 8.886, 10.014], [8.186, 6.837, 4.504]], "Si": [[3.858, 4.415, 5.176], [4.177, 1.691, 5.368], [1.491, 1.384, 6.57], [8.083, 4.266, 6.848], [4.271, 5.686, 2.74], [6.538, 2.412, 1.96], [9.176, 7.072, 1.876], [2.8, 10.325, 10.678], [6.455, 6.804, 7.643], [2.537, 3.349, 9.652], [4.08, 7.956, 1.045], [8.544, 0.424, 5.772]]}}, "run_times": ["melt and quench on the learned potential PET-MAD-S 1.6 (with VASP's single points, to correct its pressure), 6 runs (97 to 103 atoms): 2,782 to 7,656 s each on 4 vCPUs (AMD EPYC, Intel Xeon).", "r²SCAN+rVV10 relaxation in VASP, 6 runs (97 to 103 atoms): 331 to 734 s each on 16 vCPUs (AMD EPYC, Intel Xeon).", "r²SCAN response to a field in VASP, 4 runs (97 to 103 atoms): 585 to 1,757 s each on 16 vCPUs (AMD EPYC, Intel Xeon).", "r²SCAN+rVV10 force constants in VASP, 4 runs (97 to 103 atoms): 567 to 781 s each on 16 vCPUs (AMD EPYC, Intel Xeon).", "r²SCAN+rVV10 elastic constants in VASP, 5 runs (97 to 103 atoms): 870 to 1,372 s each on 16 vCPUs (AMD EPYC).", "HSE06 levels in VASP, 4 runs (97 to 103 atoms): 148 to 225 s each on 16 vCPUs (AMD EPYC).", "r²SCAN optical spectrum in VASP, 4 runs (97 to 103 atoms): 455 to 790 s each on 16 vCPUs (AMD EPYC, Intel Xeon).", "r²SCAN+rVV10 elastic constants in VASP, with no result: 1,104 s on 16 vCPUs (Intel Xeon)."]}